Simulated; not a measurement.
{"formula": "Cd2O(OH)2", "space_group": "P-3m1", "property": "relaxed structure and formation energy", "method": {"name": "r²SCAN+rVV10", "program": "dft", "known_error": "On layered crystals in our tests, it missed measured formation enthalpies by 0.08 eV per atom and volumes by 1.9% on average. Its competing phases and elements may have used any of our builds. Put on one zero, their energies agreed within 0.13 meV per atom in nine of ten, but about one magnetic run in fifty ended in another state."}, "notes": ["A learned potential took the relaxation's first steps, and DFT finished it. No distortion of lower symmetry was looked for, except any that an order of spins or orbitals brings, so the crystal may be unstable against one.", "The hull is built from a list of measured and predicted phases of these elements, in the same method. Most of those were relaxed by a learned potential and then loosely by DFT, which in a few left the potential's cell as it was.", "The formation energy leaves out zero-point energy, which matters with so much hydrogen.", "A label such as O1 counts that element's sites, in the structure's order.", "The formation energy is relative to hcp Cd, O₂ molecules and H₂ molecules.", "Our list of phases has no other structure of this formula, so none was compared.", "The gap of an oxide of Zn, Cd, In or tetravalent Sn in r²SCAN+rVV10 is often half the real one."], "structure": {"cell": {"a": 3.405, "c": 7.59}, "sites": [["Cd", "2d", "1/3", "2/3", 0.1738], ["O", "1a", 0, 0, 0], ["O", "2d", "1/3", "2/3", 0.6737], ["H", "2d", "1/3", "2/3", 0.5467]], "relaxed_in": "r²SCAN+rVV10", "before_relaxation": {"source": "a calculated one, made by putting other elements into a structure from the Materials Project or the Crystallography Open Database and relaxing it with the learned potential PET-OMat", "space_group": "P-3m1", "cell": {"a": 3.485, "c": 7.899}, "sites": [["Cd", "2d", "1/3", "2/3", 0.1694], ["O", "1a", 0, 0, 0], ["O", "2d", "1/3", "2/3", 0.6845], ["H", "2d", "1/3", "2/3", 0.5613]]}}, "values": {"formation_energy_eV_per_atom": -1.194, "energy_above_hull_meV_per_atom": 30, "cohesive_energy_eV_per_atom": 3.46, "band_gap_eV": 1.25, "gap_is_direct": true, "least_direct_gap_eV": 1.25, "density_g_per_cm3": 5.99, "volume_Å3_per_atom": 10.88, "magnetic_order": "none", "dimensions_of_bonding": 2, "is_polar": false, "nearest_neighbours_Å": {"O–H": 0.96, "Cd–O": 2.28}, "neighbours": {"Cd": "6 O (3 at 2.28 and 3 at 2.37 Å) [CdO₆ octahedron, angles 86 to 97°]", "O1": "6 Cd at 2.37 Å", "O2": "1 H at 0.96 Å and 3 Cd at 2.28 Å", "H": "1 O at 0.96 Å, facing 3 O at 2.58 Å (O–H···O 130°)"}, "shortest_distances_of_other_pairs_Å": {"Cd–Cd": 3.29}, "lowest_mixture_of_other_formulas": [{"formula": "Cd(OH)2", "space_group": "Cm", "share_of_atoms": 0.714, "formation_energy_eV_per_atom": -1.19, "structure_is_from": "the Materials Project"}, {"formula": "CdO", "space_group": "Fm-3m", "share_of_atoms": 0.286, "formation_energy_eV_per_atom": -1.313, "structure_is_from": "the Materials Project"}], "energy_above_that_mixture_meV_per_atom": 30}, "notes_on_the_results": {"notes": ["Through its 6 O, Cd shares edges with 9 Cd, and corners with 3 Cd (Cd–O–Cd 180°).", "The strongest bonds, judged by their lengths, form layers, and the shortest contact between those is H–H at 2.09 Å. Between atoms other than H it is O–O at 3.29 Å.", "The relaxed crystal is itself among the listed phases, one from Alexandria.", "No moments survive from a start with parallel spins.", "The band gap is direct, at Γ."]}, "run_times": {"relaxation_and_ground_state": ["r²SCAN+rVV10 single point (7 atoms, 144 k-points, spin-polarised): 9 s on 4 vCPUs (Intel Xeon).", "r²SCAN+rVV10 relaxation (7 atoms, 144 k-points, 9 steps): 14 s on 4 vCPUs (Intel Xeon).", "r²SCAN+rVV10 relaxation (7 atoms, 605 k-points, 2 steps): 5 s on 16 vCPUs (Intel Xeon).", "r²SCAN+rVV10 single point with band energies, 2 runs (7 atoms, 144 k-points): 5 s (bands at 4 k-points) and 8 s (bands at 100 k-points) on 4 vCPUs (Intel Xeon).", "Together these used 3.7 vCPU-minutes."]}}